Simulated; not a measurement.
{"formula": "Rh3Ga", "space_group": "Pmmn", "property": "plasma frequency and Fermi velocity", "method": {"name": "r²SCAN", "program": "The DFT code and BoltzTraP2 26.3.1", "known_error": "In our tests on 28 metals, its plasma frequencies missed the measured ones by 13% in the median and were mostly too high, most of all in the magnets Fe and FeSn, at 1.7 and 2.6 times the measured."}, "notes": ["BoltzTraP2 interpolated the bands from 16170 irreducible k-points. The sums over the Fermi surface are at 300 K, without spin–orbit coupling. The plasma frequency is Drude's, unscreened. All electrons are taken to have one mean free path λ, which isn't calculated. Correlations that make electrons heavier are left out."], "structure": {"origin_choice": 2, "cell": {"a": 4.398, "b": 5.461, "c": 4.591}, "sites": [["Rh", "2a", 0.25, 0.25, 0.167], ["Rh", "4e", 0.25, 0.5019, 0.6705], ["Ga", "2b", 0.25, 0.75, 0.1696]], "relaxed_in": "r²SCAN", "starting_structure": "a calculated one from the Alexandria database"}, "values": {"plasma_frequency_eV": 3.27, "rms_fermi_velocity_1e5_m_per_s": 2.66, "resistivity_times_mean_free_path_1e-16_ohm_m2": 14.0, "lowest_plasma_frequency_eV": 2.6, "highest_plasma_frequency_eV": 3.73, "resistivity_times_mean_free_path_along_best_axis_1e-16_ohm_m2": 11.3, "resistivity_times_mean_free_path_along_worst_axis_1e-16_ohm_m2": 21.8}, "ground_state": {"method": "r²SCAN", "program": "dft", "energy_above_hull_meV_per_atom": 54, "magnetic_order": "none"}, "notes_on_the_results": {"notes": ["The plasma frequency is 3.73 eV along a, 3.38 along b and 2.60 along c, with a root mean square of 3.27. On their own k-mesh, these sums have 0.80 states per eV and atom at the Fermi level.", "The resistivity times λ is 11.3 × 10⁻¹⁶ Ω m² along a, 12.5 along b and 21.8 along c, with a harmonic mean of 14.0.", "The remaining notes are on the crystal's structure and ground state.", "Another structure of this formula, one from the Materials Project in space group I4/mmm, lies 39 meV per atom below the crystal."]}, "run_times": {"this_property": ["r²SCAN single point with band energies (8 atoms, 420 k-points, bands at 128 k-points): 14 s on 4 vCPUs (Intel Xeon).", "r²SCAN single point with band energies, 27 runs (8 atoms, 420 k-points): from 10 s (bands at 320 k-points) to 27 s (bands at 1,244 k-points) on 16 vCPUs (Intel Xeon), summing to 7.9 min.", "BoltzTraP2, band interpolation and Boltzmann transport, 4 runs (8 atoms, 8 bands): from 4 s (128 irreducible k-points) to 29 s (2,079 irreducible k-points) on 4 vCPUs (AMD EPYC), summing to 47 s.", "BoltzTraP2, band interpolation and Boltzmann transport, 2 runs (8 atoms, 8 bands): 2.1 min (5,820 irreducible k-points) and 18 min (16,170 irreducible k-points) on 32 vCPUs (AMD EPYC).", "Together these used 13 vCPU-hours."]}}